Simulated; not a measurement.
{"formula": "YAgZn", "space_group": "P6_3/mmc", "property": "plasma frequency and Fermi velocity", "method": {"name": "r²SCAN", "program": "The DFT code and BoltzTraP2 26.3.1", "known_error": "In our tests on 28 metals, its plasma frequencies missed the measured ones by 13% in the median and were mostly too high, most of all in the magnets Fe and FeSn, at 1.7 and 2.6 times the measured."}, "notes": ["BoltzTraP2 interpolated the bands from 5700 irreducible k-points. The sums over the Fermi surface are at 300 K, without spin–orbit coupling. The plasma frequency is Drude's, unscreened. All electrons are taken to have one mean free path λ, which isn't calculated. Correlations that make electrons heavier are left out."], "values": {"plasma_frequency_eV": 5.15, "rms_fermi_velocity_1e5_m_per_s": 5.17, "resistivity_times_mean_free_path_1e-16_ohm_m2": 10.6, "lowest_plasma_frequency_eV": 5.09, "highest_plasma_frequency_eV": 5.19, "resistivity_times_mean_free_path_along_best_axis_1e-16_ohm_m2": 10.1, "resistivity_times_mean_free_path_along_worst_axis_1e-16_ohm_m2": 10.9}, "structure": {"cell": {"a": 4.562, "c": 6.989}, "sites": [["Y", "2a", 0, 0, 0], ["Ag", "2c", "1/3", "2/3", 0.25], ["Zn", "2d", "1/3", "2/3", 0.75]], "relaxed_in": "r²SCAN", "starting_structure": "a calculated one, made by putting other elements into a structure from the Materials Project or the Crystallography Open Database and relaxing it with the learned potential PET-OMat"}, "ground_state": {"method": "r²SCAN", "program": "dft", "energy_above_hull_meV_per_atom": 38, "magnetic_order": "none"}, "notes_on_the_results": {"notes": ["The plasma frequency is 5.19 eV in the ab plane and 5.09 along c, with a root mean square of 5.15. On their own k-mesh, these sums have 0.80 states per eV and atom at the Fermi level.", "The resistivity times λ is 10.9 × 10⁻¹⁶ Ω m² in the ab plane and 10.1 along c, with a harmonic mean of 10.6."]}, "run_times": {"this_property": ["r²SCAN single point with band energies, 2 runs (6 atoms, 486 k-points): 11 s (bands at 56 k-points) and 14 s (bands at 162 k-points) on 4 vCPUs (AMD EPYC).", "r²SCAN single point with band energies, 14 runs (6 atoms, 486 k-points): from 7 s (bands at 320 k-points) to 18 s (bands at 1,078 k-points) on 16 vCPUs (AMD EPYC), summing to 2.5 min.", "BoltzTraP2, band interpolation and Boltzmann transport, 5 runs (6 atoms, 7 bands): from 8 s (56 irreducible k-points) to 50 s (2,156 irreducible k-points) on 4 vCPUs (AMD EPYC), summing to 90 s.", "BoltzTraP2, band interpolation and Boltzmann transport (6 atoms, 7 bands, 5,700 irreducible k-points): 3.0 min on 32 vCPUs (Intel Xeon).", "Together these used 2.4 vCPU-hours."]}}